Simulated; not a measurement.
{"formula": "CoNi3Rh3", "space_group": "P6_3/m", "property": "magnetic ground state among collinear orders", "method": {"name": "r²SCAN", "program": "dft", "known_error": "On metals of V to Ni other than oxides and halides in our tests, it told rightly whether a magnet has a net moment or is an antiferromagnet in 82 of 96, made strong magnets' net moments 14% too large on average, and gave moments to 13 of 22 that have no magnetic order. Its competing phases and elements may have used any of our builds. Put on one zero, their energies agreed within 0.13 meV per atom in nine of ten, but about one magnetic run in fifty ended in another state."}, "notes": ["The moments are spins alone, and a site's is that within a sphere whose radius is about 0.4 of its atom's shortest bond.", "Moments that are too large can reverse the polarisation's sign, as they do in iron.", "r²SCAN puts the magnetic metals Cr, Fe and Co too low in energy beside many of their compounds, so one that has been made can seem unstable, most of all where that element is among its competing phases.", "In our tests r²SCAN made most magnetic metals' net moments too large, a few by over half. A weak moment can be several times too large, and even a large one may not be real."], "caution": "Some of these results are doubtful; see the notes after them.", "values": {"magnetic_order": "ferromagnetic", "kind_of_order_is_decided_in_this_method": true, "net_moment_μB_per_formula_unit": 7.88, "magnetisation_T": 1.07, "site_moments_μB": {"Co": 2.22, "Ni": 0.99, "Rh": 1.03}, "spin_polarisation_at_fermi_level_percent": -68, "list_of_orders": [{"order": "parallel spins", "energy_meV_per_magnetic_atom": 0}, {"order": "spins opposed in none of the Ni–Rh pairs at 2.54 Å, half of the Ni–Ni pairs at 2.54 Å and half of the Ni–Rh pairs at 2.57 Å (0.7 μB on Ni and 0.3 μB on Rh)", "energy_meV_per_magnetic_atom": 129}, {"order": "spins opposed in all of the Ni–Rh pairs at 2.54 Å, all of the Ni–Ni pairs at 2.54 Å and none of the Ni–Rh pairs at 2.57 Å (0.6 μB on Ni and 0.2 μB on Rh)", "energy_meV_per_magnetic_atom": 152}]}, "structure": {"cell": {"a": 6.88, "c": 4.181}, "sites": [["Co", "2c", "1/3", "2/3", 0.25], ["Ni", "6h", 0.0441, 0.2272, 0.25], ["Rh", "6h", 0.4635, 0.373, 0.25]], "relaxed_in": "r²SCAN", "starting_structure": "a calculated one from the Alexandria database"}, "ground_state": {"method": "r²SCAN", "program": "dft", "energy_above_hull_meV_per_atom": 28}, "notes_on_the_results": {"notes": ["By their coarse meshes of k-points, the list's energies can be several meV off.", "The polarisation is averaged over about 0.1 eV, and is negative since it favours the minority spin.", "This is the lowest state found from 13 collinear starts. The list's distances and energies, per Co or Ni atom, are from rougher runs with fewer k-points, on the structure relaxed from parallel spins. With the two compared states relaxed and with the full k-points, the best other state lies 123 meV per Co or Ni atom higher. The list leaves out further states, from +165 up.", "The ground state leaves out spin–orbit coupling, which is strong on Rh, and can change or remove the moments, and with them the order and any gap."]}}